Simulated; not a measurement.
{"property": "capture of carriers at a defect's level", "host": "α-Al₂O₃", "formula": "Al2O3", "space_group": "R-3c", "defect": "Li on a site of Al", "symbol": "Li_Al", "level": "(+2/+1)", "series": ["Capture at the levels of Li_Al in α-Al₂O₃", "Capture at the (+2/+1) level of Li_Al in α-Al₂O₃, alone and with a neighbouring defect", "Capture at the (+2/+1) level of defects on a site of Al in α-Al₂O₃", "Capture at the (+2/+1) level of Li on a cation's site, in several hosts"], "method": "Every value is calculated by DFT, and not measured, in our plane-wave PAW DFT code. Each is under its method's name: the screened hybrid HSE06; DD-r²SCAN, which is r²SCAN with a share of 1/ε∞ = 0.322 of unscreened exact exchange; the middle-range hybrid HISS; or plain r²SCAN, whose gap is too narrow. The cell has 190 sites, on r²SCAN's lattice, with one mean-value k-point and smooth cutoffs centred on 510 eV (HSE06 and HISS) and 540 eV (DD-r²SCAN and r²SCAN). Each charge's start came from a search of many sites, shapes and spins in r²SCAN and HSE06, on an earlier build. HSE06 relaxed those starts. To find two states that a downhill path joins, one charge's structure is then given the other charge and relaxed. Each method relaxed both states at those spins, and followed each along the line through the minima, with closed shells kept unpolarised. Lower electronic states were searched for at both minima's structures, and not at the other points. The points take a looser SCF tolerance than the default, which moved a test's energy by under 0.2 meV. Where the carrier leaves its orbital on the defect, the difference of the two curves is extended as a straight line. Levels have Kumagai and Oba's correction (Phys. Rev. B 89, 195205), and count from that method's own band edges. The ions beyond the cell are added, as a second vibration that a point charge displaces, to the relaxation energies, Huang–Rhys factors, light, barriers and cross-sections. Cross-sections follow Alkauskas, Yan and Van de Walle (Phys. Rev. B 90, 075202), on each method's anharmonic curves. All take HSE06's electron–phonon coupling with the bands within 26 meV of the edge, uncorrected for the cell's charge, and a point charge's Sommerfeld factor at HSE06's harmonic mean mass. That analysis is by our own code. There is no spin–orbit coupling, dispersion term, vibrational entropy or narrowing of the gap by vibrations.", "lab_check": {"result": "This kind missed most of the marks that were set before it was compared with measurements. Only its levels passed. The figures are HSE06's, mostly for Si, Ge and GaN, and no gate oxide or silicon nitride was checked.", "levels": "Passed in HSE06 and DD-r²SCAN, and missed in the other two. 55 of 57 were found, and missed by 0.13 eV on average (10% of the gap), and by up to 0.67. DD-r²SCAN's missed by 0.13, HISS's by 0.18 and r²SCAN's by 0.28. Differences within a host missed by 0.14 eV, which is 90% of their mean size, though those over 0.2 eV had the right sign in 93% of pairs. The only three in oxides (Ga₂O₃ and ZnO) were all about 0.4 eV too shallow (34 to 71% of their depth). HSE06's gaps of GaN and AlN are 8% too narrow, and the other hybrids' 5 to 16% too wide. Oxides' gaps may be further off.", "relaxation_energies": "Missed. 20 were too large by 0.17 eV on average (53% of the measured mean), as an offset and not a factor, and the other hybrids' were larger still. In GaN about 0.07 eV of that comes from how the measured ones are defined. Changes within a host were good to 28%, and those over 0.1 eV had the right sign in 96% of pairs. Ten phonon energies were 37% too low, largely as they leave out the ions beyond the cell.", "light": "Missed. All 16 energies were too low, by 0.45 eV on average (17%; DD-r²SCAN's missed by 12% and HISS's by 11%) and by up to 1.3 in ZnO, though changes over 0.2 eV within a host all had the right sign. Ten widths in GaN were within 11% on average, but their order was unreliable.", "cross_sections": "Missed badly. 30 of 44 got a value. The 16 that release under three times their relaxation energy were off by a median factor of 10, and by up to 10⁵. The other 14 were off by a median factor of about 6,000, and by up to 10¹⁰ or more, nearly all too low, as were all 7 at attractive centres.", "barriers": "Missed. The cross-sections' own had a value for only 11, which missed by 0.02 eV on average, or as much as their size. Of the 16 classical barriers on the curves, 8 were under 0.1 eV, and the rest were 0.12 to 2.3 eV. So a high barrier or a small cross-section here doesn't show that the real capture is slow."}, "known_error": "A random sample, of 69 levels of 25 defects, was repeated in HSE06 in a cell about twice as large, at one k-point. In gaps over 2 eV the levels moved by 0.3% of the gap on average, the relaxation energies by 1.5% of their mean and the barriers by 5% of theirs. In narrower gaps those were 1.3%, 7% and 27%, the last mostly in a few cases. Cross-sections typically moved under twofold, but at worst by over 10⁵ (in Ge). By the later, fuller set of those repeats, about one in nine distances between the minima, and one in seven Huang–Rhys factors, moved by 10% or more. Searching 26 crossings in all coordinates changed their barriers by about 20% of their mean, and lowered 5 by over 0.1 eV. In a small cell, VASP's HSE06 repeated 172 sums of the two relaxation energies to 0.3% of their mean in the wider gaps, and to 0.5% in the narrower. In one more it ended in another electronic state, and was 55% higher. A barrier that rests on an extended curve is rough. Searching 61 defects again, with three times the random moves, found a lower state at 7 of their 183 stable charges (4%).", "definitions": "Q is the mass-weighted distance along the straight line from the higher charge's minimum (x = 0) to the lower's (x = 1). A charge's relaxation energy is its energy at the other's structure above its own minimum. Its phonon energy is from the cell's curvature along Q about that minimum, and its Huang–Rhys factor counts the phonons in its relaxation. A barrier on the curves is the least classical energy at which the two states meet, with the carrier at its band's edge. Tunnelling or a crossing off the line can make a real activation energy far lower, and a repulsive centre's field adds to it. Marcus's is (released − λ)²/4λ, for the mean relaxation energy λ, where the two are within twofold. A capture is inverted if it releases more than the final charge's relaxation energy. Light's energies are vertical ones, between the level and that band's edge. They're given where they lie in the gap and both charges keep the carrier on the defect, and don't show that it glows. A width is at half height, for a Gaussian. It takes one vibration along the line for all those in the cell, and so is narrower than they would give wherever soft and stiff ones both take part. A cross-section is for direct capture by many phonons alone, into one final structure, and is the coefficient over √(3kT/m), with the density-of-states mass. It leaves out capture through excited or hydrogen-like states, other vibrations, Auger capture and light, so a real one can be far larger. The carrier is taken to be in its band, though many oxides trap holes by themselves. A host's atom between the sites, with an empty site beside it, has sometimes just swung aside by about 1 Å, with its bonds whole. A small v is a vacancy.", "notes_with_values_in_HSE06_unless_they_name_another_method": ["Some of these results are doubtful; see the notes after them."], "band_gap_eV": {"HSE06": 8.11, "DD-r²SCAN": 10.15, "HISS": 9.45, "r²SCAN": 7.15}, "level_above_valence_band_eV": {"HSE06": 0.27, "DD-r²SCAN": 1.3, "HISS": 0.75, "r²SCAN": -0.24}, "distance_between_the_minima_u½Å": {"HSE06": 1.46, "DD-r²SCAN": 1.64, "HISS": 1.64, "r²SCAN": 0.85}, "longest_move_of_an_atom_Å": {"HSE06": 0.15, "DD-r²SCAN": 0.17, "HISS": 0.17, "r²SCAN": 0.09}, "part_of_each_relaxation_energy_from_ions_beyond_the_cell_eV": 0.39, "states": [{"charge": 2, "net_spin_μB": 2, "structure_in_HSE06": "One Li lies 0.35 Å from a 6-fold site of Al, with 5 O at 1.78 to 2.09 Å. Of the host's other atoms, these have drawn together: O–O from 2.73 to 1.48 Å. Of the host's other atoms, these have drawn apart: O–Al from 1.97 to 2.94 Å.", "relaxation_is_a_rough_one_from_an_extended_curve_in": "HSE06, HISS and r²SCAN", "relaxation_energy_eV": {"HSE06": 1.22, "DD-r²SCAN": 1.49, "HISS": 1.53, "r²SCAN": 0.58}, "phonon_energy_meV": {"HSE06": 58, "DD-r²SCAN": 60, "HISS": 60, "r²SCAN": 42}, "Huang_Rhys_factor": {"HSE06": 18.0, "DD-r²SCAN": 22.0, "HISS": 22.0, "r²SCAN": 8.0}}, {"charge": 1, "net_spin_μB": 1, "structure_in_HSE06": "One Li lies 0.41 Å from a 6-fold site of Al, with 5 O at 1.79 to 2.12 Å. Of the host's other atoms, these have drawn together: O–O from 2.73 to 1.48 Å. Of the host's other atoms, these have drawn apart: O–Al from 1.97 to 2.92 Å.", "relaxation_energy_eV": {"HSE06": 1.41, "DD-r²SCAN": 1.73, "HISS": 1.74, "r²SCAN": 0.69}, "phonon_energy_meV": {"HSE06": 67, "DD-r²SCAN": 67, "HISS": 67, "r²SCAN": 70}, "Huang_Rhys_factor": {"HSE06": 19.0, "DD-r²SCAN": 24.0, "HISS": 24.0, "r²SCAN": 7.9}}], "electron_capture": {"reaction": "Li_Al(+2) + e⁻ → Li_Al(+1)", "centre": "attractive", "energy_released_eV": {"HSE06": 7.84, "DD-r²SCAN": 8.85, "HISS": 8.69, "r²SCAN": 7.4}, "barrier_rests_on_an_extended_curve_in": "HSE06, DD-r²SCAN, HISS and r²SCAN", "barrier_on_the_curves_eV": {"HSE06": "over 2.5", "DD-r²SCAN": "over 2.5", "HISS": "over 2.5", "r²SCAN": "over 2.5"}, "Marcus's_barrier_eV": {"HSE06": "over 2.5", "DD-r²SCAN": "over 2.5", "HISS": "over 2.5", "r²SCAN": "over 2.5"}, "emitted_light_eV": {"HSE06": 6.43, "DD-r²SCAN": 7.12, "HISS": 6.96, "r²SCAN": 6.7}, "its_width_at_0_K_eV": {"DD-r²SCAN": 0.84, "HISS": 0.85, "r²SCAN": 0.58}, "doubts_on_the_cross_section": "In HSE06 the capture releases over three times its relaxation energy, where one vibration gives far too little, and other routes usually take over. The coupling along the line is very weak, as it is where symmetry forbids it, so other vibrations, or a band just past the edge, may carry the capture. The coupling was taken at a minimum beyond the stretch over which the curves follow one orbital, so it may be another orbital's. An attractive centre often captures much faster through its hydrogen-like states.", "direct_multiphonon_cross_section_at_300_K_cm²": {"HSE06": "under 1e-24", "DD-r²SCAN": "under 1e-24", "HISS": "under 1e-24", "r²SCAN": "under 1e-24"}, "in_HSE06": {"coupling_eV_per_u½Å": 0.0025, "coupling_taken_at": "Li_Al(+2)", "Sommerfeld_factor_at_300_K": 20.0}}, "hole_capture": {"reaction": "Li_Al(+1) + h⁺ → Li_Al(+2)", "centre": "repulsive", "energy_released_eV": {"HSE06": 0.27, "DD-r²SCAN": 1.3, "HISS": 0.75, "r²SCAN": -0.24}, "barrier_rests_on_an_extended_curve_in": "HSE06 and r²SCAN", "barrier_on_the_curves_eV": {"DD-r²SCAN": 0.01}, "Marcus's_barrier_eV": {"HSE06": 0.21, "DD-r²SCAN": 0.02, "HISS": 0.12, "r²SCAN": 0.31}, "absorbed_light_that_frees_the_carrier_eV": {"HSE06": 1.68, "DD-r²SCAN": 3.03, "HISS": 2.49, "r²SCAN": 0.45}, "doubts_on_the_cross_section": "The coupling was taken at a minimum beyond the stretch over which the curves follow one orbital, so it may be another orbital's.", "direct_multiphonon_cross_section_at_300_K_cm²": {"HSE06": 8.4e-21, "DD-r²SCAN": 5.1e-18, "HISS": 2.2e-19, "r²SCAN": 1e-23}, "its_range_among_the_hybrids_in_decades": 2.8, "in_HSE06": {"coupling_eV_per_u½Å": 0.027, "coupling_taken_at": "Li_Al(+2)", "Sommerfeld_factor_at_300_K": 0.0013, "coefficient_at_300_K_cm³_per_s": 6.7e-14, "cross_section_cm²": {"150 K": 3.7e-22, "450 K": 6.5e-20}, "its_activation_energy_near_300_K_eV": 0.13}}, "agreement_between_methods": {"the_level_lies": {"in the gap's lower half": "HSE06, DD-r²SCAN and HISS", "outside the gap": "r²SCAN"}, "the_lower_barrier_on_the_curves_is": {"the hole's": "HSE06, DD-r²SCAN, HISS and r²SCAN"}, "the_electron's_capture_is": {"inverted": "HSE06, DD-r²SCAN, HISS and r²SCAN"}, "the_hole's_capture_is": {"not inverted": "HSE06, DD-r²SCAN, HISS and r²SCAN"}, "range_of_λ_among_the_hybrids_as_percent_of_its_mean": 21}, "atoms_in_HSE06": {"orbital_that_takes_the_carrier": "By Löwdin's projections at x = 0.5 and one k-point, which can make like atoms differ, it has 57% on O4 (mostly p), 9% on O8 (mostly p) and 6% on O7 (mostly p), and 6% on the half of the atoms that is furthest from the defect.", "bonds_and_near_distances_that_change_most_Å_from_+2_to_+1": ["O4–Al1 2.008 → 1.850", "O7–Al4 2.098 → 1.982", "O4–Li1 1.896 → 1.786", "O3–Li1 1.872 → 1.969", "O9–Al2 1.869 → 1.966", "O4–Al3 1.953 → 1.863"], "columns": "atom | place at x = 0, in Å from the defect's middle | move to x = 1, in Å | moments at x = 0 and 1, in μB | Bader charges likewise", "nearest_atoms": ["Li1 | 0.00 0.00 0.00 | 0.06 -0.03 0.13 | 0.01 0.00 | 0.88 0.88", "O1 | -0.93 1.32 0.74 | -0.01 0.00 0.01 | 0.01 0.01 | -1.70 -1.71", "O2 | -0.59 -1.75 0.10 | -0.05 -0.01 -0.01 | 0.03 0.01 | -0.84 -0.86", "O3 | 0.49 0.97 -1.52 | 0.01 -0.01 0.01 | 0.03 0.03 | -1.69 -1.69", "O4 | 1.66 -0.39 0.83 | 0.00 -0.04 -0.01 | 0.69 0.00 | -1.09 -1.71", "O5 | 0.32 -1.77 -1.07 | -0.04 0.00 0.00 | 0.00 0.00 | -0.93 -0.92", "O6 | -1.82 -0.30 -1.69 | 0.00 0.00 0.01 | 0.64 0.65 | -1.14 -1.13", "Al1 | 2.25 -1.77 -0.51 | 0.00 0.11 0.07 | 0.01 0.00 | 2.58 2.59", "Al2 | 2.25 1.20 1.67 | -0.02 -0.11 -0.08 | 0.01 0.00 | 2.59 2.59", "O7 | 3.03 -0.32 -1.35 | 0.07 0.01 -0.06 | 0.06 0.00 | -1.67 -1.72", "Al3 | 2.30 -1.66 2.17 | -0.04 0.04 -0.05 | 0.01 0.00 | 2.59 2.59", "O8 | 3.68 -1.65 0.77 | 0.06 -0.03 -0.01 | 0.07 0.00 | -1.67 -1.72", "O9 | 2.96 2.37 2.93 | -0.02 -0.02 -0.02 | 0.00 0.00 | -1.73 -1.72", "O10 | -3.27 -0.19 -3.55 | 0.00 0.01 0.00 | 0.22 0.20 | -1.54 -1.56", "Al4 | 4.58 -0.29 -2.75 | -0.01 0.00 0.01 | 0.00 0.00 | 2.59 2.59"]}, "curves_in_HSE06": {"columns": "x | Q in u½Å | the cell's energy in eV above its own minimum, of Li_Al(+2) | of Li_Al(+1). Brackets mark a point that the curve leaves out, as one charge's electrons are changing their state there or before it, and a dash one that wasn't obtained.", "points": ["-1.71 | -2.49 | 2.599 | –", "-1.26 | -1.83 | 1.400 | –", "-0.83 | -1.21 | 0.604 | –", "-0.42 | -0.61 | 0.151 | (1.502)", "0.00 | 0.00 | 0.000 | (1.016)", "0.25 | 0.36 | 0.051 | 0.617", "0.50 | 0.73 | 0.195 | 0.279", "0.75 | 1.09 | (0.396) | 0.071", "1.00 | 1.46 | (0.569) | 0.000", "1.35 | 1.97 | (0.785) | 0.148", "1.71 | 2.49 | (1.244) | 0.611", "2.06 | 3.00 | – | 1.413", "2.42 | 3.53 | – | 2.615"]}, "host_crystal": {"primitive_cell_Å": ["-4.7596 0.0000 0.0000", "2.3798 -4.1219 0.0000", "-2.3798 1.3740 4.3321"], "supercell_matrix": [[-2, -3, -1], [0, 2, -1], [3, 0, -1]], "nearest_image_Å": 12.7, "means_over_directions_in_r²SCAN": {"optical_permittivity": 3.1, "static_permittivity": 10.1, "mean_longitudinal_optical_phonon_meV": 108}, "masses_of_one_band_and_valley_in_HSE06": {"electron": {"density_of_states": 0.38, "harmonic_mean": 0.38}, "hole": {"density_of_states": 2.1, "harmonic_mean": 0.9}}}, "notes_on_the_results": {"notes_with_values_in_HSE06_unless_they_name_another_method": ["In r²SCAN the search's lowest Li_Al(+2) had a net spin of 4 μB, but that method's values here are at HSE06's spin.", "In r²SCAN the search's lowest Li_Al(+1) had a net spin of 3 μB, but that method's values here are at HSE06's spin.", "In HSE06 the carrier changes its orbital on the defect between the minima. The curves keep to one orbital, so barriers beyond that change are less sure.", "In r²SCAN the level lies outside the gap, so one of the two charges would give up its carrier to a band."]}, "run_times": ["HSE06 relaxation and search for lower electronic states in our DFT code, 3 runs (190 atoms): 23 to 33 s each on one H100.", "HSE06 in our DFT code: both charges' relaxations, the points of both curves, and the searches for lower electronic states (190 atoms): 178 s on one H100.", "HSE06 relaxation of the perfect supercell, and band edges in the primitive cell, in our DFT code (190 atoms): 22 s on one H200.", "HSE06 electron–phonon couplings with the band edges in our DFT code (190 atoms): 139 s on one H100.", "DD-r²SCAN in our DFT code: both charges' relaxations, the points of both curves, and the searches for lower electronic states (190 atoms): 237 s on one H100.", "DD-r²SCAN relaxation of the perfect supercell, and band edges in the primitive cell, in our DFT code (190 atoms): 14 s on one H200.", "HISS in our DFT code: both charges' relaxations, the points of both curves, and the searches for lower electronic states (190 atoms): 217 s on one H100.", "HISS relaxation of the perfect supercell, and band edges in the primitive cell, in our DFT code (190 atoms): 28 s on one H200.", "r²SCAN in our DFT code: both charges' relaxations, the points of both curves, and the searches for lower electronic states (190 atoms): 998 s on 32 vCPUs (AMD EPYC 9755).", "r²SCAN relaxation of the perfect supercell, and band edges in the primitive cell, in our DFT code (190 atoms): 12 s on 32 vCPUs (AMD EPYC)."]}